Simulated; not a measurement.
{"defect": "interstitial C", "place": "in the electrode's outer plane at interface 1", "stack": "amorphous Al₂O₃ between Mo(110) electrodes with 6.2 more O per nm²", "series": ["Interstitial C, in a stack of amorphous Al₂O₃ between Mo(110) electrodes with 6.2 more O per nm², by its depth", "Interstitials at interface 1, in a stack of amorphous Al₂O₃ between Mo(110) electrodes with 6.2 more O per nm², by the element", "Interstitial C at the interface, for amorphous Al₂O₃ between electrodes, by the electrode"], "model": "The clean cell has 259 atoms and an area of 112 Å², with sides of 10.3 and 10.9 Å. It repeats the electrode and the oxide with no vacuum, so it's a shorted capacitor with two interfaces, whose outer planes of metal are 19.3 Å apart. The electrode is 5 atomic planes of bcc Mo(110). It has r²SCAN's lattice. The oxide has 7 O atoms beyond its formula for each interface. So thin a glass lies partly in layers along the electrodes. The learned potential PET-MAD melted the oxide and cooled it over 19 ps to its bulk's density, with springs that kept the electrode whole and the layers from mixing. r²SCAN took one of 3 such stacks, in which less space charge was frozen than in the lowest, tried 14 local disturbances on it (none of the last round lowered it by over 0.06 eV), and relaxed its atoms and period. It is one model, and a real interface has many structures. A barrier comes from a straight line through the oxide's inner potentials, extended towards the metal, though in a glass they can bend. ", "method": "Plane-wave PAW DFT, with waves that fade out about a cutoff of 510 eV and end at 561, a shifted 2×2×1 k-mesh and 0.2 eV of Gaussian smearing, extrapolated to none. The meta-GGA r²SCAN relaxed all the atoms. The screened hybrid HSE06, the meta-GGA LAK and the GGA PBEsol are single points on its structures. Each functional's last run had a search for lower electronic states, and a free spin unless a note says otherwise. A hybrid gives the oxide the widest gap of these, and is the least suited to the metal. The learned potential PET-MAD tried it in 14 voids of this region, and relaxed 26 more starts around the best. r²SCAN relaxed 4 of the resulting forms. Before r²SCAN's lowest form was chosen, another learned potential relaxed 64 distortions of the best so far, and r²SCAN relaxed 1 of the new forms that it gave. The lattice is the clean stack's. Every formation energy includes r²SCAN's step to a 4×4×1 mesh, which is +0.04 eV. The oxide's band edges are its bulk's in the same functional, lined up by the potential at its inner atoms. A glass's lie in the tails of its bands. The cell is neutral, so any charge on the defect comes from the electrodes, whose Fermi level sets it. Every value is for this cell's 8.9 × 10¹³ defects per cm², with no correction to a lone defect. Inside the oxide that density favours smaller charges, lowers a positive defect's levels and raises a negative one's. No value has vibrations or temperature.", "known_errors": "Against 10 measured barriers for electrons, in stacks with stoichiometric interfaces, HSE06 was 1.34 eV off on average (42% of their size), mostly too low. That failed our check, as it did no better between like cases than predicting no change. Against 8 measured barriers for electrons, in stacks with oxidised interfaces, HSE06 was 0.80 eV off on average (25% of their size), mostly too low. That failed our check, as it did no better between like cases than predicting no change. A defect's shift of the barrier had the measured sign in 9 of 9 cases in HSE06, as a median over sites, though 7 of those medians were under 0.1 eV. No formation energy or size of a shift was checked. Where this model's barriers differ from a real gate's, a defect inside the oxide can take another charge there, and its energy differs by about its charge times that. In r²SCAN, doubling the cell's area (at one k-point) lowered the formation energies of charged defects inside the oxide by 0.07 to 0.21 eV in HfO₂ (four cases, averaging 3.5% of their mean size) and by 0.4 to 0.5 eV in SiO₂ (three, 23%). It moved two in amorphous Al₂O₃ by −0.1 and +0.7 eV, the second of which had rebuilt the small cell's glass, and two at an interface by up to 0.06 eV. A harder search, from other random starts, agreed within 0.02 eV in 22 of 23 sampled cases, and lowered one O vacancy in a glass by 1.4 eV (23%). Both used only PET-MAD. Further starts from another learned potential lowered 5 of 50 cases by over 0.1 eV, by a median of 0.4 eV (19%) and up to 4.8, and the method says whether this case had those. No search annealed, so a lower form can still be missed, above all in a glass.", "conventions": "A formation energy exchanges atoms with graphite. A solid element has its r²SCAN structure and no spin. Edges and peaks count from the Fermi level, and the near atoms' places from the defect, with z rising through the oxide from interface 1 to 2. The barrier runs from the Fermi level to the oxide's conduction edge. The bands' shift fades towards a far electrode because the two are shorted. The barrier's shift follows that of the bands back to the nearer interface, and a positive one raises the electrode's effective work function.", "formation_energy_eV": {"HSE06": -0.35, "LAK": 0.26, "r²SCAN": -0.22, "PBEsol": -0.41}, "electron_barrier_of_the_clean_interface_eV": {"HSE06": 1.79, "LAK": 1.5, "r²SCAN": 1.46, "PBEsol": 1.01}, "shift_of_that_barrier_eV": {"HSE06": 0.19, "LAK": 0.17, "r²SCAN": 0.18, "PBEsol": 0.17}, "agreement_of_the_functionals": {"formation_energy": "opposite signs, with a spread of 0.67 eV, or 216% of its mean size", "shift_of_the_barrier": "the same sign in all, with a spread of 0.02 eV, or 11% of its mean size"}, "relaxed_structure": {"r²SCAN": {"bonds_angstrom": {"C260": {"Mo72": 1.97, "Mo75": 2.01, "Mo68": 2.16, "Mo55": 2.16, "Mo79": 2.18}}, "new_bonds_between_host_atoms_angstrom": {"Mo76–Mo79": 3.19}, "broken_bonds_angstrom": {"Mo56–Mo72": 3.8, "Mo76–O248": 2.72, "Mo79–O165": 3.45, "Mo80–O165": 3.59}, "largest_move_of_a_host_atom_angstrom": {"within 5 Å": 1.2, "beyond": 0.36}, "near_atoms_angstrom": {"C260": [0.0, 0.0, 0.0], "Mo72": [-1.29, -1.37, 0.58], "Mo75": [1.42, 1.41, 0.03], "Mo68": [-1.43, 1.61, -0.18], "Mo55": [-0.04, 0.01, -2.16], "Mo79": [1.56, -1.52, -0.15], "O250": [2.41, 0.2, 1.41], "O163": [-0.8, -0.53, 2.67], "O215": [-1.48, 2.21, 1.99], "Al197": [-0.72, 1.12, 3.12], "Mo59": [0.2, -2.69, -2.21], "Mo62": [2.64, -0.64, -2.28], "Mo56": [-2.65, 0.68, -2.31], "Mo51": [-0.26, 2.77, -2.26], "O165": [-0.8, -2.92, 1.92], "Al201": [0.04, -2.02, 3.17], "Mo60": [-2.37, -2.07, -2.14]}}}, "other_minima_without_the_electronic_search": {"r²SCAN": [{"eV_higher": 0.23, "bonded_to": "five Mo"}, {"eV_higher": 0.27, "bonded_to": "four Mo and one Al"}, {"eV_higher": 1.1, "bonded_to": "five Mo"}]}, "electrons": {"HSE06": {"oxide_edges_nearest_the_defect_in_the_clean_stack_eV": {"valence": -3.65, "conduction": 1.79}, "bader_charges": {"C260": -1.47, "Mo72": 1.18, "Mo75": 0.88, "Mo68": 0.56, "Mo55": 0.28, "Mo79": 0.41}, "their_changes_from_the_clean_stack": {"Mo72": 0.56, "Mo75": 0.37, "Mo68": 0.25, "Mo55": 0.23, "Mo79": 0.04}, "spin_on_the_near_atoms_muB": 0.0, "shift_of_the_oxide's_bands_eV_by_distance_from_that_interface": {"4 Å": 0.17, "7 Å": 0.12, "10 Å": 0.09, "13 Å": 0.06, "16 Å": 0.01}}, "LAK": {"oxide_edges_nearest_the_defect_in_the_clean_stack_eV": {"valence": -2.98, "conduction": 1.5}, "bader_charges": {"C260": -1.58, "Mo72": 1.19, "Mo75": 0.9, "Mo68": 0.6, "Mo55": 0.32, "Mo79": 0.42}, "their_changes_from_the_clean_stack": {"Mo72": 0.59, "Mo75": 0.4, "Mo68": 0.28, "Mo55": 0.25, "Mo79": 0.07}, "spin_on_the_near_atoms_muB": 0.0, "shift_of_the_oxide's_bands_eV_by_distance_from_that_interface": {"4 Å": 0.16, "7 Å": 0.11, "10 Å": 0.09, "13 Å": 0.05, "16 Å": 0.02}}, "r²SCAN": {"oxide_edges_nearest_the_defect_in_the_clean_stack_eV": {"valence": -2.92, "conduction": 1.46}, "bader_charges": {"C260": -1.47, "Mo72": 1.16, "Mo75": 0.88, "Mo68": 0.56, "Mo55": 0.29, "Mo79": 0.4}, "their_changes_from_the_clean_stack": {"Mo72": 0.55, "Mo75": 0.37, "Mo68": 0.25, "Mo55": 0.24, "Mo79": 0.04}, "spin_on_the_near_atoms_muB": 0.0, "shift_of_the_oxide's_bands_eV_by_distance_from_that_interface": {"4 Å": 0.16, "7 Å": 0.11, "10 Å": 0.09, "13 Å": 0.06, "16 Å": 0.02}}, "PBEsol": {"oxide_edges_nearest_the_defect_in_the_clean_stack_eV": {"valence": -2.6, "conduction": 1.01}, "bader_charges": {"C260": -1.37, "Mo72": 1.1, "Mo75": 0.84, "Mo68": 0.52, "Mo55": 0.27, "Mo79": 0.39}, "their_changes_from_the_clean_stack": {"Mo72": 0.5, "Mo75": 0.34, "Mo68": 0.24, "Mo55": 0.23, "Mo79": 0.03}, "spin_on_the_near_atoms_muB": 0.0, "shift_of_the_oxide's_bands_eV_by_distance_from_that_interface": {"4 Å": 0.15, "7 Å": 0.1, "10 Å": 0.08, "13 Å": 0.05, "16 Å": 0.01}}}, "run_times": ["survey of an interstitial's places with the learned potential PET-MAD (260 atoms): 153 s on 16 vCPUs (AMD EPYC).", "search of the defect's forms with the learned potential PET-MAD (260 atoms): 623 s on 16 vCPUs (AMD EPYC).", "relaxation with r²SCAN, 7 runs (259 to 260 atoms): 69 to 551 s each on 16 vCPUs (AMD EPYC, Intel Xeon).", "single point with r²SCAN, 4 runs (259 to 260 atoms): 274 to 1,179 s each on 16 vCPUs (AMD EPYC, Intel Xeon).", "relaxations with a learned potential, and not DFT (260 atoms): 12 s on one shared H100.", "single point with HSE06, 2 runs (259 to 260 atoms): 155 to 190 s each on one H200.", "single point with LAK, 2 runs (259 to 260 atoms): 894 to 2,813 s each on 16 vCPUs (AMD EPYC, Intel Xeon).", "single point with PBEsol, 2 runs (259 to 260 atoms): 379 to 1,014 s each on 16 vCPUs (AMD EPYC, Intel Xeon)."]}